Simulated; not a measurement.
{"formula": "Sr8Cr3N8", "space_group": "C2/m", "property": "band gap", "method": {"name": "HSE06, without phonons or spin–orbit coupling", "program": "dft", "known_error": "In our tests on 44 magnetic insulators of 3d metals, HSE06 missed the measured gap, mostly an edge of absorption, by 0.7 eV on average, and was usually too wide."}, "notes": ["Whether the gap is direct is judged in the zone of the magnetic cell, which is 4 times as large as the crystal's primitive cell and folds its bands.", "HSE06 can open a false gap in a magnetic chalcogenide, pnictide or intermetallic compound of V, Cr, Fe, Co or Ni that is really a metal, or make a real gap far too wide: in one of our tests three times the measured one.", "The remaining notes are on the crystal's structure and ground state.", "r²SCAN can choose the wrong magnetic order, or give one to a crystal that really has none.", "r²SCAN puts the magnetic metals Cr, Fe and Co too low in energy beside many of their compounds, so this crystal's energy above the hull may be too high."], "caution": "The crystal's structure or ground state is in some doubt; see the notes after the results.", "structure": {"cell": {"a": 19.042, "b": 5.301, "c": 7.594, "beta": 106.91}, "sites": [["Sr", "4i", 0.0975, 0, 0.4498], ["Sr", "4i", 0.1669, 0, 0.9691], ["Sr", "4i", 0.3027, 0, 0.6997], ["Sr", "4i", 0.4696, 0, 0.23], ["Cr", "2a", 0, 0, 0], ["Cr", "4i", 0.3126, 0, 0.2972], ["N", "4i", 0.026, 0, 0.7926], ["N", "4i", 0.2274, 0, 0.3332], ["N", "4i", 0.3182, 0, 0.0779], ["N", "4i", 0.3916, 0, 0.4813]], "relaxed_in": "r²SCAN", "starting_structure": "a calculated one from the Materials Project"}, "values": {"band_gap_eV": 0.47, "gap_type": "indirect", "least_direct_gap_eV": 0.54}, "ground_state": {"method": "r²SCAN", "program": "dft", "energy_above_hull_meV_per_atom": 58, "band_gap_eV": 0.2, "magnetic_order": "antiferromagnetic"}, "notes_on_the_results": {"notes": ["The remaining notes are on the crystal's structure and ground state.", "In its magnetic order, a distortion shifts atoms by up to 0.02 Å, which is averaged out in the structure that is given.", "Calculated moments can open a gap as narrow as this crystal's in one that is really a metal, as r²SCAN's do in TaSe₂, though a real gap may also be wider."]}, "run_times": {"this_property": ["HSE06 single point with band energies, 3 runs (76 atoms, 4 k-points, spin-polarised): from 66 s (bands at 1 k-point) to 3.9 min (bands at 7 k-points) on 32 vCPUs, summing to 7.1 min.", "PBEsol+U single point, 2 runs (76 atoms, 4 k-points, spin-polarised): 23 to 80 s each on 16 vCPUs.", "PBEsol+U search for the lowest filling of the orbitals (76 atoms, 4 k-points, spin-polarised, light settings): 31 min on 16 vCPUs (AMD EPYC).", "Together these used 13 vCPU-hours."]}}